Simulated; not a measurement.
{"formula": "Eu2Os2Si2B", "space_group": "C2/m", "property": "Mössbauer parameters", "of": {"nucleus": "189Os"}, "method": {"name": "r²SCAN", "program": "dft", "known_error": "These runs use the DFT code's usual PAW data, as the ground state did."}, "notes": ["The parameters are for atoms at rest. Velocities are for the γ ray of 36.2 keV. The coupling is eQVzz, for the ground level's tabulated quadrupole moment Q of +860 mb (Stone, IAEA, INDC(NDS)-0833, 2021).", "The hyperfine field rests on the calculated magnetic order, leaves out its orbital and dipolar parts, which can be as large, and isn't given as a value. It has hardly been tested at this nucleus, and may be several times off.", "The isomer shift is against a source of ¹⁸⁹Ir, from the density at the nucleus by a straight line that is fitted to the measured shifts of 5 sites. So few sites, none of them in an alloy, make the known error itself unsure, and three of them are complex ions, which we calculated in salts of our own choice. We haven't compared this nucleus's calculated couplings with measured ones.", "Spin–orbit coupling is left out, which can move the gradients at and beside Eu and Os. In our tests it moved some heavy elements' by next to nothing, and Bi's in Bi₂Se₃ by over half.", "The gradients are those of the magnetic state, whose order, uneven filling of the orbitals or slight distortion can give a site a gradient or an asymmetry that the structure's symmetry forbids.", "The remaining notes are on the crystal's structure and ground state.", "r²SCAN puts Eu's filled 4f levels too high, which narrows the gap of a compound of divalent Eu or closes it, and its volume can be 5% too small. It also binds trivalent Eu too weakly, by about 0.6 eV for each Eu atom beyond its usual error, in our test against measurement.", "r²SCAN can choose the wrong magnetic order in a metal."], "caution": "The crystal's structure or ground state is in some doubt; see the notes after the results.", "values": {"sites": {"Os": {"isomer_shift_mm_per_s": -0.59, "quadrupole_coupling_mm_per_s": 5.76, "Vzz_1e21_V_per_m2": 8.09, "asymmetry": 0.47, "Vzz_axis": "at 34° to its shortest bond (to B)", "contact_hyperfine_field_T": null}}}, "structure": {"cell": {"a": 11.24, "b": 4.21, "c": 7.29, "beta": 130.44}, "sites": [["Eu", "4i", 0.4304, 0, 0.1701], ["Os", "4i", 0.2091, 0, 0.3228], ["Si", "4i", 0.1673, 0, 0.6061], ["B", "2a", 0, 0, 0]], "relaxed_in": "r²SCAN", "starting_structure": "a guess, made by putting other elements into another crystal's structure, and relaxing or resizing it with learned potentials"}, "ground_state": {"method": "r²SCAN", "program": "dft", "energy_above_hull_meV_per_atom": 0, "magnetic_order": "antiferromagnetic", "kind_of_order_is_decided_in_this_method": false}, "notes_on_the_results": {"notes": ["At Os the calculation gives a contact hyperfine field of size 4.2 T.", "By Löwdin's projections in the DFT code, Os's d orbitals hold 7.09 electrons, and dxy + dx²−y² − (dxz + dyz)/2 − dz² is −0.02, with z along the axis of Vzz. These counts move charge from anions to cations, so they compare only between sites with like neighbours, and to about 0.03 electron. A positive imbalance makes Vzz more positive, but uneven p orbitals, which aren't counted, often outweigh it.", "The remaining notes are on the crystal's structure and ground state.", "The magnetic order is undecided, since the lowest states are too close to rank with confidence.", "Spin–orbit coupling takes the ground state's density of states at the Fermi level from 0.93 to 1.15 per eV per atom. So large a change may come from a sharp peak, and is then unreliable."]}, "run_times": {"this_property": ["r²SCAN single point with electric field gradients (14 atoms, 720 k-points, spin-polarised): 92 s on 16 vCPUs (Intel Xeon).", "r²SCAN single point with electric field gradients on a coarser k-mesh as a check (14 atoms, 320 k-points, spin-polarised): 51 s on 16 vCPUs (Intel Xeon).", "r²SCAN single point (14 atoms, 360 k-points, spin-polarised): 31 s on 16 vCPUs (AMD EPYC).", "Together these used 46 vCPU-minutes."]}}